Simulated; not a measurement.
{"formula": "CaRhPd", "space_group": "Imma", "property": "magnetic moments under pressure", "method": {"name": "r²SCAN, from cells of slightly less and more volume with the shape and atoms relaxed, at 0 K", "program": "dft", "known_error": "In our tests of r²SCAN on three strongly magnetic metals, the net moment's fall with pressure was within 12% of the measured one in two of them, but three times too small in YFe₂, and in 29 crystals whose d ln m/d ln V was 1 or more, another meta-GGA found no magnetic order in half, and typically differed by a factor of two in the rest."}, "caution": "The crystal's structure or ground state is in some doubt; see the notes after the results.", "values": {"log_moment_slope_with_log_volume": 8.48, "hydrostatic_bulk_modulus_GPa": 118}, "structure": {"cell": {"a": 5.263, "b": 5.388, "c": 7.667}, "sites": [["Ca", "4e", 0, 0.25, 0.6218], ["Rh", "4c", 0.25, 0.25, 0.25], ["Pd", "4a", 0, 0, 0]], "relaxed_in": "r²SCAN", "starting_structure": "a calculated one from the Alexandria database"}, "ground_state": {"method": "r²SCAN", "program": "dft", "energy_above_hull_meV_per_atom": 20, "magnetic_order": "ferromagnetic", "kind_of_order_is_decided_in_this_method": false}, "notes_on_the_results": {"notes": ["With 2% less and more volume (steps of 0.02 in ln V), and the shape and atoms relaxed, in the same magnetic order, the pressure changes by +2.47 and −2.25 GPa, which is a bulk modulus of 118 GPa. Each 1% of volume changes a by 0.21%, b by 0.39% and c by 0.41%.", "The integral of the spin density's size, which is 0.10 μB per atom, changes by −18.75% when squeezed and by +15.17% when stretched, so d ln m/d ln V is 8.48. The net moment changes by −0.040 and +0.031 μB per formula unit.", "The remaining notes are on the crystal's structure and ground state.", "The magnetic order is undecided, since the lowest states are too close to rank with confidence. DFT often gives a metal weak moments that the real one lacks, so this one's may not be real."]}, "run_times": {"this_property": ["r²SCAN relaxation in a fixed cell, 8 runs (6 atoms, 10×10×10 k-mesh, spin-polarised): from 13 s (1 step) to 25 s (3 steps) on 16 vCPUs, summing to 2.1 min."]}}